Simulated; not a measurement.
{"material": "amorphous Ti₀.₉Al₀.₁O₁.₁₉N₀.₅₁ on GaN", "family": "amorphous insulators on GaN and silicon carbide", "design": {"channel": "GaN", "host": "Ti", "guest": "Al", "share": 0.1, "nitrogen": 0.3}, "what": "one cell of amorphous Ti₀.₉Al₀.₁O₁.₁₉N₀.₅₁", "formula": "Al4Ti36N20O48", "method": "Quenched from the melt with the learned potential PET-MAD, which also gave the vibrations, and relaxed with its cell in r²SCAN (our DFT code). The gap with vibrations is from one snapshot, so its difference from the gap at rest is noisy. A gap is at Γ. It passes over one filled level for every 20 anions, and up to as many empty ones that are spread over fewer than ten atoms. The optical permittivity is from r²SCAN in VASP.", "check_against_measurements": {"summary": "Barriers for holes were compared with 18 photoemission values from three groups, mostly of simple oxides on GaN. A change of insulator within one group's values was 0.63 eV off, against 1.03 eV for predicting no change, but among the metal oxides alone it was hardly better than predicting no change. Barriers for electrons failed the same check (1.6 eV off, no better than no change), and oxynitrides, the interface's own dipole and the other properties are unchecked.", "properties": {"barrier for holes": {"bar": "missed, with an error in a change of 0.63 eV, where 0.5 was allowed and predicting no change gives 1.03", "least_change_taken_as_resolved": "0.65 eV"}}, "failed": {"barrier for electrons": "an error in a change of 1.63 eV, against a bar of 0.50 and 1.60 for predicting no change"}}, "known_limit": "Against 12 measured cases on GaN and SiC, ten of this method's conduction edges were within about 0.8 eV, as often high as low. MgO's was about 3 eV too low, and that of an oxide of Al and Ti 1.5 eV too high. So a change in the barrier for electrons between insulators was no better than predicting none.", "caveats": ["By our own rule, a cell is partly crystallised if its cations' strongest Bragg peak is over half a perfect crystal's. Glassy ones have 0.15 to 0.4 of it, and some lie between.", "The hybrid's gaps of these glasses can miss those of real films by about 2 eV either way. Silica's is 9.9 eV against a measured 8.9 (Afanas'ev and Stesmans, 2000), and MgO's barriers on GaN are 2.3 eV for holes and 0.1 for electrons, against a measured 1.2 and 2.8 (Supardan and colleagues, 2019)."], "quench_ps": 14.1, "partly_crystallised": false, "gap_ev": {"r2scan": 2.405, "hse06": 3.348, "dielectric_dependent_pbe0": 3.392, "dielectric_dependent_pbe0_with_vibrations": 3.336}, "cations": {"Al": {"anions_around": 4.25, "median_bond_angstrom": 1.821}, "Ti": {"anions_around": 5.5, "median_bond_angstrom": 1.964}}, "largest_force_left_ev_angstrom": 0.031, "structure_from_learned_potential": {"lattice_angstrom": [[10.856, 0.0, 0.0], [0.0, 10.856, 0.0], [0.0, 0.0, 10.856]], "sites_fractional": [["O", 0.291, 0.7224, 0.4231], ["Ti", 0.9048, 0.6223, 0.8856], ["N", 0.8507, 0.4619, 0.5123], ["O", 0.3027, 0.4356, 0.806], ["Ti", 0.3467, 0.3418, 0.2408], ["Ti", 0.4468, 0.8764, 0.4642], ["N", 0.9243, 0.5883, 0.7187], ["O", 0.0223, 0.1784, 0.0448], ["Ti", 0.9022, 0.7806, 0.3741], ["O", 0.0854, 0.5087, 0.3993], ["O", 0.8865, 0.0848, 0.85], ["Ti", 0.7529, 0.9324, 0.544], ["Ti", 0.4493, 0.3168, 0.8554], ["O", 0.5032, 0.3189, 0.3653], ["O", 0.1042, 0.984, 0.7981], ["O", 0.0736, 0.3353, 0.8877], ["Ti", 0.7814, 0.6628, 0.1734], ["Ti", 0.7715, 0.9511, 0.8271], ["N", 0.264, 0.2494, 0.5839], ["N", 0.5122, 0.1796, 0.951], ["O", 0.6624, 0.5396, 0.1565], ["O", 0.675, 0.2542, 0.156], ["O", 0.211, 0.7598, 0.839], ["O", 0.8944, 0.5952, 0.0679], ["N", 0.3914, 0.4842, 0.544], ["Ti", 0.3446, 0.0268, 0.2191], ["Ti", 0.0781, 0.8533, 0.8991], ["O", 0.6299, 0.2272, 0.5134], ["N", 0.5582, 0.3101, 0.7202], ["O", 0.6043, 0.5131, 0.4097], ["N", 0.8371, 0.9431, 0.3952], ["O", 0.9899, 0.2589, 0.4184], ["O", 0.5491, 0.7108, 0.995], ["Ti", 0.9961, 0.0501, 0.6869], ["Ti", 0.4935, 0.5579, 0.0684], ["Ti", 0.7788, 0.9679, 0.2075], ["O", 0.5862, 0.9698, 0.5013], ["N", 0.8659, 0.92, 0.6864], ["O", 0.454, 0.6568, 0.2059], ["O", 0.2304, 0.2755, 0.3536], ["Ti", 0.2269, 0.1386, 0.4585], ["O", 0.3192, 0.8682, 0.597], ["Ti", 0.7257, 0.5885, 0.5189], ["Ti", 0.253, 0.5834, 0.8711], ["O", 0.0844, 0.5668, 0.9337], ["N", 0.8086, 0.7519, 0.5325], ["O", 0.7982, 0.3653, 0.2884], ["O", 0.2461, 0.3509, 0.1021], ["Ti", 0.9211, 0.2496, 0.87], ["Al", 0.0429, 0.525, 0.0903], ["O", 0.8374, 0.6207, 0.3228], ["Ti", 0.5391, 0.4012, 0.5553], ["Ti", 0.1807, 0.6238, 0.3222], ["Ti", 0.9412, 0.4133, 0.374], ["N", 0.4388, 0.1671, 0.2163], ["O", 0.0739, 0.7808, 0.627], ["Ti", 0.9422, 0.0929, 0.4198], ["Ti", 0.3771, 0.0656, 0.9365], ["O", 0.0746, 0.9028, 0.0588], ["Ti", 0.5772, 0.1133, 0.0969], ["N", 0.3094, 0.4988, 0.3233], ["O", 0.84, 0.1105, 0.5604], ["Ti", 0.0692, 0.0442, 0.1455], ["Ti", 0.6285, 0.3908, 0.2504], ["O", 0.9948, 0.3941, 0.1798], ["N", 0.8095, 0.3309, 0.753], ["N", 0.4543, 0.9678, 0.0784], ["Ti", 0.5311, 0.1374, 0.3828], ["Ti", 0.5091, 0.8114, 0.1473], ["O", 0.169, 0.0366, 0.2827], ["O", 0.2395, 0.0872, 0.0668], ["Al", 0.3403, 0.8209, 0.7539], ["O", 0.8824, 0.8184, 0.2024], ["O", 0.0244, 0.2181, 0.7035], ["O", 0.6656, 0.8046, 0.1991], ["Ti", 0.1846, 0.3095, 0.7268], ["Ti", 0.4278, 0.5975, 0.4145], ["Ti", 0.2324, 0.4063, 0.492], ["Al", 0.9168, 0.7538, 0.6738], ["Ti", 0.5865, 0.6748, 0.8248], ["Ti", 0.8729, 0.2688, 0.1513], ["N", 0.2908, 0.2103, 0.8612], ["N", 0.9105, 0.097, 0.2297], ["N", 0.6335, 0.5375, 0.6544], ["O", 0.4194, 0.6805, 0.7777], ["Ti", 0.9436, 0.4328, 0.6547], ["O", 0.4825, 0.4055, 0.1473], ["N", 0.0835, 0.0211, 0.5187], ["Ti", 0.1609, 0.8493, 0.5148], ["N", 0.3769, 0.0608, 0.4218], ["N", 0.9194, 0.7912, 0.8695], ["O", 0.8328, 0.3152, 0.9979], ["O", 0.5406, 0.4627, 0.9083], ["Al", 0.6736, 0.4391, 0.7946], ["O", 0.0706, 0.7749, 0.382], ["O", 0.1314, 0.6312, 0.1699], ["O", 0.3947, 0.9522, 0.8221], ["O", 0.6704, 0.0556, 0.737], ["Ti", 0.1819, 0.2457, 0.993], ["O", 0.4232, 0.8773, 0.2898], ["O", 0.6582, 0.816, 0.7916], ["Ti", 0.6981, 0.2056, 0.6664], ["O", 0.7337, 0.5786, 0.8746], ["O", 0.5283, 0.7335, 0.4781], ["O", 0.7246, 0.0083, 0.0486], ["O", 0.641, 0.0491, 0.2756], ["O", 0.3333, 0.5788, 0.0078], ["N", 0.1219, 0.438, 0.6276]]}, "structure_after_r2scan": {"lattice_angstrom": [[10.75, 0.413, 0.125], [0.413, 10.889, -0.075], [0.125, -0.075, 11.055]], "sites_fractional": [["O", 0.2824, 0.7113, 0.424], ["Ti", 0.8939, 0.6419, 0.8873], ["N", 0.858, 0.4742, 0.505], ["O", 0.3036, 0.4323, 0.8034], ["Ti", 0.3421, 0.3393, 0.2377], ["Ti", 0.4548, 0.8773, 0.4633], ["N", 0.9252, 0.6035, 0.7257], ["O", 0.0206, 0.1779, 0.0408], ["Ti", 0.8951, 0.7793, 0.3688], ["O", 0.0849, 0.4994, 0.3998], ["O", 0.8666, 0.1041, 0.835], ["Ti", 0.7596, 0.9422, 0.5513], ["Ti", 0.4569, 0.3144, 0.8566], ["O", 0.5104, 0.316, 0.3659], ["O", 0.0974, 0.9651, 0.8002], ["O", 0.0684, 0.3472, 0.8935], ["Ti", 0.7652, 0.6583, 0.1782], ["Ti", 0.7909, 0.9536, 0.8324], ["N", 0.273, 0.248, 0.587], ["N", 0.5188, 0.1707, 0.9499], ["O", 0.6566, 0.5325, 0.1577], ["O", 0.6802, 0.2508, 0.1501], ["O", 0.2221, 0.7419, 0.8267], ["O", 0.875, 0.5939, 0.0594], ["N", 0.3904, 0.4811, 0.5423], ["Ti", 0.3459, 0.0374, 0.2235], ["Ti", 0.0834, 0.8436, 0.9047], ["O", 0.6372, 0.2187, 0.5159], ["N", 0.5634, 0.3106, 0.7206], ["O", 0.6011, 0.5047, 0.4016], ["N", 0.8454, 0.9493, 0.398], ["O", 0.9989, 0.2496, 0.4166], ["O", 0.5298, 0.713, 0.0085], ["Ti", 0.0031, 0.0442, 0.6799], ["Ti", 0.483, 0.5535, 0.0731], ["Ti", 0.7921, 0.9735, 0.2092], ["O", 0.5905, 0.9604, 0.4967], ["N", 0.8795, 0.91, 0.6865], ["O", 0.4383, 0.6531, 0.2075], ["O", 0.2356, 0.2787, 0.3622], ["Ti", 0.2289, 0.1418, 0.4636], ["O", 0.3246, 0.8667, 0.5912], ["Ti", 0.7083, 0.5958, 0.5033], ["Ti", 0.2352, 0.5728, 0.8759], ["O", 0.0715, 0.5799, 0.9402], ["N", 0.8033, 0.7563, 0.5256], ["O", 0.7956, 0.3524, 0.2945], ["O", 0.2356, 0.356, 0.1071], ["Ti", 0.9184, 0.2624, 0.8624], ["Al", 0.0261, 0.5217, 0.09], ["O", 0.8295, 0.6181, 0.3203], ["Ti", 0.5468, 0.3952, 0.5487], ["Ti", 0.1701, 0.6142, 0.3216], ["Ti", 0.9425, 0.4054, 0.3687], ["N", 0.4403, 0.1719, 0.2199], ["O", 0.0878, 0.7638, 0.6167], ["Ti", 0.9567, 0.0863, 0.4163], ["Ti", 0.3789, 0.0648, 0.9424], ["O", 0.093, 0.9033, 0.0589], ["Ti", 0.5817, 0.1114, 0.0958], ["N", 0.3118, 0.4948, 0.3248], ["O", 0.8625, 0.112, 0.5659], ["Ti", 0.0769, 0.0475, 0.1423], ["Ti", 0.6276, 0.3871, 0.25], ["O", 0.9829, 0.3941, 0.1782], ["N", 0.8156, 0.3464, 0.7476], ["N", 0.4598, 0.9713, 0.0871], ["Ti", 0.5349, 0.1385, 0.3843], ["Ti", 0.4955, 0.8094, 0.1579], ["O", 0.1655, 0.0472, 0.2851], ["O", 0.2446, 0.096, 0.0729], ["Al", 0.3411, 0.8208, 0.7457], ["O", 0.8732, 0.8125, 0.2012], ["O", 0.0453, 0.2021, 0.7213], ["O", 0.6507, 0.7972, 0.2082], ["Ti", 0.1873, 0.3031, 0.7301], ["Ti", 0.4219, 0.5907, 0.4125], ["Ti", 0.2358, 0.4055, 0.4972], ["Al", 0.926, 0.7473, 0.6458], ["Ti", 0.5896, 0.7173, 0.8522], ["Ti", 0.8683, 0.2664, 0.1437], ["N", 0.2926, 0.213, 0.8696], ["N", 0.915, 0.0952, 0.2267], ["N", 0.6396, 0.521, 0.6315], ["O", 0.4631, 0.7067, 0.7536], ["Ti", 0.9367, 0.4484, 0.651], ["O", 0.4771, 0.4038, 0.149], ["N", 0.0954, 0.0154, 0.5205], ["Ti", 0.1681, 0.8362, 0.5064], ["N", 0.3819, 0.0641, 0.4196], ["N", 0.9153, 0.8089, 0.8947], ["O", 0.8314, 0.3256, 0.9954], ["O", 0.5433, 0.4522, 0.9123], ["Al", 0.6645, 0.4505, 0.7878], ["O", 0.0643, 0.773, 0.3799], ["O", 0.111, 0.6176, 0.176], ["O", 0.3732, 0.9453, 0.8343], ["O", 0.6785, 0.0465, 0.7045], ["Ti", 0.1764, 0.2531, 0.9965], ["O", 0.4046, 0.8776, 0.2954], ["O", 0.6562, 0.8596, 0.8421], ["Ti", 0.7078, 0.201, 0.6667], ["O", 0.7199, 0.5947, 0.86], ["O", 0.5334, 0.7243, 0.4632], ["O", 0.7359, 0.0096, 0.0549], ["O", 0.6437, 0.0502, 0.2774], ["O", 0.3257, 0.5757, 0.0035], ["N", 0.1164, 0.4329, 0.6319]]}, "run_times": ["r²SCAN and HSE06 on the channel's crystal in our DFT code (4 atoms): 11 s on 16 vCPUs (Intel Xeon).", "melt, quench and vibrations of the glass with PET-MAD, 6 runs (108 atoms): 963 to 1,600 s each on 4 vCPUs (AMD EPYC, Intel Xeon).", "r²SCAN relaxation of the glass in our DFT code, 6 runs (108 atoms): 218 to 569 s each on 16 vCPUs (Intel Xeon).", "levels of the glass in our DFT code, once with HSE06 and twice with dielectric-dependent PBE0, 6 runs (108 atoms): 482 to 728 s each on 16 vCPUs (Intel Xeon).", "melt and quench of the insulator on the channel with PET-MAD, 10 runs (292 atoms): 790 to 1,456 s each on 16 vCPUs (AMD EPYC, Intel Xeon).", "r²SCAN relaxation of the stack in our DFT code, 10 runs (382 atoms): 451 to 1,203 s each on 16 vCPUs (Intel Xeon)."]}